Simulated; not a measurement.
{"formula": "Sc2Pt3Al", "space_group": "R-3m", "property": "orbital make-up of the electronic states", "method": {"name": "r²SCAN, with Löwdin's projections of the states", "program": "our DFT code", "known_error": "In our tests on 61 crystals, our DFT code and VASP agreed within 0.05 eV on a centre and 1 point on a share nine times in ten, but another choice of orbitals often changes a share by 10 to 60% of itself, and typically moves a centre by 0.1 eV, or by 0.3 for an early metal's d and 0.7 for a metal's p."}, "notes": ["Our DFT code projects the states on free atoms' orbitals, made orthogonal by Löwdin's method, and our own script averages over energy, so counts and shares are approximate.", "A shell's centre is the mean energy of the middle 80% of its filled states, over all its element's atoms, and its marks are the means around their 10% and 90% points. Its count includes its share of the bonds, so a formally empty shell has one too.", "Energies are from the Fermi level, and states are counted down to −12 eV, or −17 for Sc 3d and Al 3p. A shell may have gaps between its marks, so its centre is a mean and needn't be a level. Weight in a distant band can pull a mark far out, and the centre too.", "Densities of states are of both spins, and are converged to about 5%, except beside narrow peaks and in dips. Those at the Fermi level are averaged over about 0.1 eV, so beside a steep edge they take in its tail.", "The rest of the states lies in shells that aren't named, such as most elements' outer s, or in no orbital, as between the atoms. Most metals' empty p shells aren't projected on, so their neighbours' counts and shares take in part of that weight.", "The d shell of Sc is wide enough to take in part of the neighbours' states, so its weight in the filled states and at the Fermi level can be too high.", "These states are calculated without spin–orbit coupling, which would split Pt 5d."], "values": {"filled_shells": {"Sc 3d": {"electrons_per_atom": 1.8, "centre_eV": -2.54, "lower_mark_eV": -5.8, "upper_mark_eV": -0.3}, "Pt 5d": {"electrons_per_atom": 9.0, "centre_eV": -4.12, "lower_mark_eV": -6.1, "upper_mark_eV": -2.1}, "Al 3p": {"electrons_per_atom": 2.4, "centre_eV": -4.01, "lower_mark_eV": -7.1, "upper_mark_eV": -0.6}}, "states_at_the_fermi_level_per_eV_per_atom": 0.45, "mean_states_per_eV_per_atom_in_ranges_from_the_fermi_level": {"−1.5 to 0 eV": 0.46, "−0.3 to 0 eV": 0.44, "0 to 0.3 eV": 0.5, "0 to 1.5 eV": 0.91}, "shares_at_the_fermi_level_percent": {"Sc 3d": 46, "Pt 5d": 18, "Al 3p": 18, "the rest": 18}, "states_at_the_fermi_level_per_eV_per_atom_of_its_element": {"Sc 3d": 0.62, "Pt 5d": 0.17, "Al 3p": 0.5}}, "structure": {"cell": {"a": 5.404, "c": 12.025}, "sites": [["Sc", "6c", 0, 0, 0.3722], ["Pt", "9d", 0.5, 0, 0.5], ["Al", "3a", 0, 0, 0]], "relaxed_in": "r²SCAN", "starting_structure": "a calculated one from the Alexandria database"}, "ground_state": {"method": "r²SCAN", "program": "our DFT code", "energy_above_hull_meV_per_atom": 62, "magnetic_order": "none"}, "notes_on_the_results": {"notes": ["Within 1.5 eV of the Fermi level the density of states, per eV and atom and averaged over about 0.1 eV, is highest (1.52) at +0.85 eV. It stays above half of that from +0.43 to +1.43 eV. Within 1.5 eV of the Fermi level it is lowest (0.40) at −0.35 eV."]}, "run_times": {"this_property": ["Our DFT code, r²SCAN single point with density of states (6 atoms, 8×8×8 k-mesh, 15×15×15 k-mesh for the density of states): 11 s on 16 vCPUs (AMD EPYC)."]}}